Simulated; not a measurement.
{"formula": "Bi6O8S", "space_group": "R-3", "property": "Raman spectrum", "method": {"name": "harmonic modes at Γ, from force constants, Born charges and Raman tensors by perturbation theory in r²SCAN, with Placzek's formula for a powder's areas at 532 nm and 300 K, off resonance", "program": "The DFT code, with our own scripts for the modes, their symmetries and their areas", "known_error": "In our tests on 40 insulators, half of 110 measured Raman lines were met within 1.4%, and nine in ten within 7%; the line of largest area was the one that is measured strongest in 8 of 10 crystals (whose spectra we took from memory), and no efficiency was set against a measured one."}, "notes": ["Strongest means of largest area. Widths aren't calculated, and a narrow line may stand taller.", "Only a few kinds of bond are examined in naming a mode's motion, so it may also stretch others.", "The vibrations are calculated without spin–orbit coupling, which can shift them with such heavy atoms.", "The remaining notes are on the crystal's structure and ground state.", "With spin–orbit coupling a gap in r²SCAN is usually too narrow, so it needn't be nearer the real one than the gap without."], "caution": "Some of these results are doubtful; see the notes after them.", "values": {"lines_allowed_by_symmetry": 14, "strongest_line_cm-1": 140, "strongest_line_percent_of_area": 28, "strongest_line_efficiency_1e-9_per_cm_per_sr": 1400, "total_efficiency_1e-9_per_cm_per_sr": 5100, "lines": [{"frequency_cm-1": 56, "symmetry": "Eg", "area_percent_of_strongest": 68, "kinetic_energy_and_motion": "Bi 99%"}, {"frequency_cm-1": 80, "symmetry": "Eg", "area_percent_of_strongest": 53, "kinetic_energy_and_motion": "Bi 94%"}, {"frequency_cm-1": 81, "symmetry": "Ag", "area_percent_of_strongest": 3, "kinetic_energy_and_motion": "Bi 68%, O 32%"}, {"frequency_cm-1": 95, "symmetry": "Ag", "area_percent_of_strongest": 21, "kinetic_energy_and_motion": "Bi 89%"}, {"frequency_cm-1": 126, "symmetry": "Eg", "area_percent_of_strongest": 12, "kinetic_energy_and_motion": "Bi 89%"}, {"frequency_cm-1": 140, "symmetry": "Ag", "area_percent_of_strongest": 100, "kinetic_energy_and_motion": "Bi 84%, O 16%"}, {"frequency_cm-1": 177, "symmetry": "Eg", "area_percent_of_strongest": 5, "kinetic_energy_and_motion": "O 91%"}, {"frequency_cm-1": 206, "symmetry": "Ag", "area_percent_of_strongest": 4, "kinetic_energy_and_motion": "O 54%, Bi 46%"}, {"frequency_cm-1": 276, "symmetry": "Ag", "area_percent_of_strongest": 15, "kinetic_energy_and_motion": "O 89%"}, {"frequency_cm-1": 353, "symmetry": "Eg", "area_percent_of_strongest": 13, "kinetic_energy_and_motion": "O 96%; stretches Bi–O"}, {"frequency_cm-1": 417, "symmetry": "Eg", "area_percent_of_strongest": 4, "kinetic_energy_and_motion": "O 99%; stretches Bi–O"}, {"frequency_cm-1": 421, "symmetry": "Ag", "area_percent_of_strongest": 38, "kinetic_energy_and_motion": "O 99%; stretches Bi–O"}, {"frequency_cm-1": 550, "symmetry": "Ag", "area_percent_of_strongest": 18, "kinetic_energy_and_motion": "O 98%; stretches Bi–O"}, {"frequency_cm-1": 626, "symmetry": "Eg", "area_percent_of_strongest": 10, "kinetic_energy_and_motion": "O 97%; stretches Bi–O"}], "optical_modes_by_where_symmetry_allows_them": {"Raman": "7Ag + 7Eg", "infrared": "7Au + 7Eu"}, "mean_electronic_permittivity": 6.21}, "structure": {"cell": {"a": 6.885, "c": 20.487}, "sites": [["Bi", "18f", 0.0004, 0.3203, 0.428], ["O", "6c", 0, 0, 0.404], ["O", "18f", 0.0529, 0.6417, 0.8002], ["S", "3a", 0, 0, 0]], "relaxed_in": "r²SCAN", "starting_structure": "a calculated one from the Alexandria database"}, "ground_state": {"method": "r²SCAN", "program": "dft", "energy_above_hull_meV_per_atom": 26, "magnetic_order": "none"}, "notes_on_the_results": {"notes": ["The line at 56 cm⁻¹ is 68% as strong as the strongest, so the calculation's error could make them change places.", "In the vibration at 140 cm⁻¹, with the largest move of an atom taken as 0.1 Å, the first-order changes of length include 0.00 to +0.04 Å for Bi–O (2.10 to 2.47 Å long, and changing most at 2.26).", "With a least direct gap of only 2.67 eV in r²SCAN, the Raman strengths are rough, and in our test a gap of 1.2 eV gave ZnO the wrong strongest line. They grow fast as a gap narrows, so any error in the gap shows in them, and a laser of 2.33 eV that is near the real gap, or above it, gives other strengths, by resonance.", "A separate calculation of its harmonic spectrum, by frozen waves, found no imaginary mode at its own wavevectors.", "The remaining notes are on the crystal's structure and ground state.", "The crystal's relaxation moved far from the starting structure.", "Without spin–orbit coupling, a wide gap in r²SCAN of an oxide of Bi is typically within about 10% of the measured edge of absorption."]}, "run_times": {"this_property": ["r²SCAN DFPT Γ-point phonons, permittivity and Born charges with their ground state (15 atoms, 4×4×4 k-mesh, further k-points of its own for the field's response): 47 s on 16 vCPUs (AMD EPYC).", "r²SCAN DFPT Raman tensors and χ⁽²⁾ with their ground state (15 atoms, 4×4×4 k-mesh, further k-points of its own for the field's response): 2.1 min on 16 vCPUs (AMD EPYC).", "Together these used 47 vCPU-minutes."]}}